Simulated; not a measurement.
{"material": "amorphous SiO₂/largely crystalline HfO₂ with an oxide layer of 75% Ac and 25% Y", "family": "dipole layers between amorphous silica and largely crystalline hafnia", "design": {"dopant": "Y", "codopant": "Ac", "share": 75}, "added_cations_1e14_per_cm2": {"Ac": 5.44, "Y": 1.81}, "method": "Learned potentials made this structure. NEP89 quenched the two films, and PET-MAD relaxed them, and then, with every mass set to 25 u, melted the middle of the stack at 5000 K, held it at 3200 K for 4.5 ps, cooled it to 1400 K in 9 ps and then to 100 K, and relaxed it. r²SCAN at 500 eV (PAW, Γ point, dipole correction) then relaxed it for up to 12 steps, towards 0.12 eV/Å. Atoms tagged 0 stayed where the potentials put them, and those tagged 2 moved as one body. The undoped stacks' and crystalline oxides' values were calculated beforehand in the DFT code, with the same PAW files. A threshold shift is the vacuum step of a blank, which is the same stack with a layer of HfO₂, less this stack's.", "check_against_measurements": "This method missed its check: for six elements, differences between mean shifts were 0.32 V off, where 0.25 was allowed and predicting no change gives 0.44. That supports a large change's direction, and not its size. The other quantities are unchecked. No measured shift was compared for Ac. Measured with Y alone, in other stacks: −0.14 V for 0.1 nm of its oxide, and −0.22 V for 0.7 nm (Zheng et al., IEEE Transactions on Electron Devices, 2022).", "limits": "There is no silicon channel, gate metal or fixed charge, and the layer was put at the interface by hand. The potentials have no explicit long-range electrostatics. PET-MAD's energies favour large dipoles more than r²SCAN's do, so it probably exaggerates differences between layers. The slab's free faces can set its gap. The melt's height is fixed by an assumed volume for each oxide, which the added thickness mostly repeats.", "note": "This is one small glass. Its step scatters from glass to glass by 0.6 to 1.2 V, depending on the layer, so only the mean of many is a prediction. A state's shares are as the DFT code divides it among the atoms, and another division would give other shares.", "zero_of_the_shifts": "The blank only adds HfO₂ to HfO₂, which should shift nothing, yet its vacuum step lies 0.26 ± 0.05 V from that of the stack with no layer, for an unknown cause. So the zero of these shifts is unsure by about that much, and those from the blank were mostly more negative than the measured ones.", "threshold_shift_of_all_cells_V": {"mean": -0.555, "standard_error": 0.07, "cells": 128, "mean_from_the_stack_with_no_layer": -0.291}, "r2SCAN": {"vacuum_step_hafnia_less_silica_eV": -1.929, "slab_gap_eV": 4.07, "highest_filled_state_shares": {"O": 0.95, "Si": 0.03, "Hf": 0.0, "Y": 0.0, "Ac": 0.02}, "lowest_empty_state_shares": {"O": 0.46, "Si": 0.0, "Hf": 0.51, "Y": 0.0, "Ac": 0.03}, "threshold_shift_V": 0.071, "largest_force_left_eV_per_angstrom": 0.095, "dopants": {"Ac": {"effective_coordination_number": 5.27, "oxygen_bond_angstrom": 2.503, "share_of_its_oxygens_on_Si": 0.46, "share_of_its_oxygens_on_Hf": 0.62}, "Y": {"effective_coordination_number": 4.83, "oxygen_bond_angstrom": 2.268, "share_of_its_oxygens_on_Si": 0.5, "share_of_its_oxygens_on_Hf": 0.5}}, "Si_O_Si_bridges": 40, "oxygens_on_one_Si": 16, "O_O_bonds": 0}, "structure_from_the_learned_potentials": {"cell_angstrom": [10.5, 10.5, 30.0], "elements": "O O Si O Si O O O O O Si Si O O O O O O O Si O O Si O O O O O Si O O O O Si O Si O Si O O Si O O O Si O O O Si O Si Si Si Si Si O O O O O O O O O Si Si Si Si O Si O Si Hf O O O Hf Hf O O O O O O Hf Hf O O O O O O O O O O O O O O O Hf Hf O O Hf Hf O O Hf Hf O O O Hf O O Hf Hf Hf O Hf O O O O O Hf O O Hf Hf O Hf O O O O Hf Hf O O Hf Hf O Y Ac O O O Ac O O O Ac O O Ac Ac O O Y O Ac", "tags": "00010011011110000011101100110101000001010110010010111111110011111000000011221221212122212111122122222211211112222122112211212112221121111212111211111111111111111111", "positions_angstrom": [[3.497, 2.172, 6.359], [4.709, 10.22, 8.686], [0.591, 2.062, 8.721], [7.418, 2.583, 9.248], [2.102, 1.363, 6.369], [1.678, 7.81, 5.261], [0.818, 2.121, 10.329], [3.817, 5.943, 10.572], [9.574, 1.588, 8.377], [8.433, 0.673, 10.708], [6.944, 3.999, 9.848], [6.74, 7.98, 11.145], [5.56, 3.952, 10.804], [1.025, 2.388, 5.704], [9.637, 4.157, 6.452], [4.038, 8.484, 5.913], [7.383, 0.137, 8.328], [5.687, 0.768, 6.519], [1.906, 2.0, 12.703], [4.097, 4.515, 11.191], [10.009, 6.369, 10.51], [10.448, 8.305, 8.994], [4.646, 1.002, 9.672], [8.04, 4.397, 10.975], [1.365, 6.654, 7.642], [8.922, 6.267, 8.072], [7.87, 7.852, 9.951], [2.422, 7.961, 9.903], [2.509, 8.99, 6.019], [9.624, 0.245, 14.353], [2.26, 10.498, 5.494], [5.789, 0.934, 10.802], [4.19, 7.248, 8.29], [8.236, 1.189, 9.196], [9.948, 6.637, 5.726], [6.011, 10.142, 7.66], [7.526, 5.428, 6.032], [3.951, 7.388, 9.863], [5.747, 3.474, 6.434], [9.896, 2.208, 18.919], [4.978, 2.168, 6.973], [6.756, 6.767, 12.178], [1.175, 0.348, 16.124], [4.911, 2.234, 8.616], [9.001, 5.64, 6.581], [4.126, 5.825, 14.971], [5.216, 6.1, 6.394], [1.629, 1.094, 7.917], [2.254, 2.087, 11.169], [0.963, 3.523, 8.081], [4.983, 7.0, 15.697], [9.27, 7.211, 9.371], [7.095, 0.451, 11.632], [10.19, 10.279, 15.819], [3.008, 5.163, 13.975], [5.216, 8.14, 10.53], [4.063, 4.578, 12.834], [2.828, 3.587, 10.795], [6.573, 4.87, 8.487], [2.074, 9.091, 7.572], [7.217, 1.368, 12.955], [6.995, 9.378, 11.967], [3.241, 1.032, 10.465], [4.107, 0.499, 14.339], [4.785, 9.955, 15.321], [6.244, 4.941, 6.88], [4.938, 7.596, 6.922], [1.471, 7.997, 8.567], [6.199, 8.6, 7.194], [1.042, 6.544, 6.043], [1.518, 5.007, 5.759], [0.704, 3.779, 6.478], [3.008, 9.304, 20.589], [4.617, 5.15, 21.078], [6.385, 6.46, 22.924], [9.885, 3.937, 22.734], [6.348, 3.629, 20.687], [8.135, 5.345, 23.216], [8.131, 9.224, 24.67], [6.737, 7.408, 19.385], [6.385, 3.936, 22.732], [6.26, 4.83, 19.047], [2.884, 6.459, 22.925], [1.72, 6.086, 16.663], [4.634, 5.346, 23.216], [1.133, 0.097, 23.202], [8.138, 6.785, 24.736], [1.905, 8.005, 19.506], [9.884, 1.216, 22.916], [4.177, 10.076, 16.814], [9.341, 5.003, 13.588], [3.58, 2.762, 16.529], [3.217, 5.061, 18.846], [4.632, 9.225, 24.674], [4.635, 6.784, 24.739], [1.108, 5.049, 21.062], [6.382, 9.188, 22.72], [4.633, 3.971, 24.685], [9.885, 6.462, 22.914], [4.632, 1.529, 24.73], [9.885, 9.191, 22.718], [6.385, 7.934, 24.306], [4.82, 6.267, 19.278], [4.752, 10.383, 20.995], [2.884, 9.186, 22.72], [8.132, 5.813, 18.957], [9.92, 3.63, 20.663], [2.197, 2.773, 18.789], [6.71, 10.134, 18.795], [1.133, 5.345, 23.215], [9.885, 7.933, 24.301], [1.135, 3.971, 24.687], [1.134, 1.528, 24.733], [0.334, 3.629, 16.543], [2.884, 7.934, 24.307], [2.884, 1.212, 22.914], [1.72, 5.955, 13.413], [7.856, 1.041, 14.801], [9.884, 2.678, 24.314], [6.384, 2.678, 24.312], [4.643, 2.689, 20.332], [8.91, 3.31, 17.256], [8.133, 3.971, 24.688], [8.021, 2.859, 15.444], [2.883, 3.935, 22.731], [6.426, 10.195, 15.432], [9.739, 4.64, 18.977], [4.633, 0.096, 23.2], [1.13, 6.784, 24.736], [6.384, 1.212, 22.918], [8.317, 0.888, 19.353], [2.769, 3.873, 20.547], [8.134, 1.529, 24.734], [1.067, 1.098, 19.491], [2.742, 0.038, 18.984], [4.501, 7.907, 20.406], [1.24, 10.265, 21.104], [1.133, 9.224, 24.672], [2.263, 4.123, 17.199], [8.134, 0.099, 23.201], [7.304, 2.304, 18.213], [6.556, 6.855, 15.444], [6.282, 9.112, 20.535], [2.884, 2.678, 24.31], [8.882, 0.378, 16.698], [2.442, 1.726, 14.825], [4.741, 1.472, 18.181], [2.209, 4.03, 14.852], [4.423, 8.377, 14.994], [4.618, 7.055, 17.304], [10.479, 4.565, 11.585], [8.029, 10.128, 21.023], [10.205, 8.668, 16.078], [8.17, 5.142, 21.005], [2.146, 8.442, 17.164], [1.109, 2.469, 20.98], [8.241, 5.161, 17.029], [10.238, 8.193, 20.496], [7.032, 4.94, 13.432], [9.197, 7.441, 18.55], [10.034, 10.218, 19.125], [0.264, 5.458, 15.179], [8.068, 2.451, 20.768], [7.744, 8.514, 16.98]]}, "structure_after_r2SCAN": {"cell_angstrom": [10.5, 10.5, 30.0], "elements": "O O Si O Si O O O O O Si Si O O O O O O O Si O O Si O O O O O Si O O O O Si O Si O Si O O Si O O O Si O O O Si O Si Si Si Si Si O O O O O O O O O Si Si Si Si O Si O Si Hf O O O Hf Hf O O O O O O Hf Hf O O O O O O O O O O O O O O O Hf Hf O O Hf Hf O O Hf Hf O O O Hf O O Hf Hf Hf O Hf O O O O O Hf O O Hf Hf O Hf O O O O Hf Hf O O Hf Hf O Y Ac O O O Ac O O O Ac O O Ac Ac O O Y O Ac", "tags": "00010011011110000011101100110101000001010110010010111111110011111000000011221221212122212111122122222211211112222122112211212112221121111212111211111111111111111111", "positions_angstrom": [[3.497, 2.172, 6.359], [4.709, 10.22, 8.686], [0.591, 2.062, 8.721], [7.403, 2.565, 9.195], [2.102, 1.363, 6.369], [1.678, 7.81, 5.261], [0.834, 2.111, 10.324], [3.804, 5.874, 10.521], [9.574, 1.588, 8.377], [8.42, 0.652, 10.697], [6.987, 3.985, 9.813], [6.748, 7.92, 11.147], [5.612, 3.929, 10.777], [1.025, 2.388, 5.704], [9.637, 4.157, 6.452], [4.038, 8.484, 5.913], [7.383, 0.137, 8.328], [5.687, 0.768, 6.519], [1.968, 1.811, 12.678], [4.142, 4.466, 11.168], [10.021, 6.396, 10.528], [10.448, 8.305, 8.994], [4.65, 0.996, 9.662], [8.114, 4.352, 10.9], [1.365, 6.654, 7.642], [8.922, 6.267, 8.072], [7.862, 7.843, 9.936], [2.425, 7.935, 9.901], [2.509, 8.99, 6.019], [9.674, -0.229, 14.118], [2.26, 10.498, 5.494], [5.782, 0.937, 10.801], [4.19, 7.248, 8.29], [8.236, 1.189, 9.196], [9.948, 6.637, 5.726], [6.011, 10.142, 7.66], [7.526, 5.428, 6.032], [3.95, 7.349, 9.866], [5.747, 3.474, 6.434], [10.229, 1.718, 18.744], [4.978, 2.168, 6.973], [6.791, 6.698, 12.156], [1.311, -0.092, 15.806], [4.911, 2.234, 8.616], [9.001, 5.64, 6.581], [4.193, 5.467, 15.077], [5.216, 6.1, 6.394], [1.629, 1.094, 7.917], [2.273, 2.004, 11.153], [0.963, 3.523, 8.081], [5.159, 6.651, 15.611], [9.273, 7.205, 9.383], [7.078, 0.408, 11.61], [10.332, 9.821, 15.547], [3.083, 4.904, 13.995], [5.213, 8.08, 10.545], [4.169, 4.516, 12.8], [2.879, 3.507, 10.818], [6.573, 4.87, 8.487], [2.074, 9.091, 7.572], [7.245, 1.301, 12.944], [6.986, 9.338, 11.953], [3.229, 0.964, 10.407], [4.32, 0.062, 13.856], [4.909, 9.615, 14.988], [6.244, 4.941, 6.88], [4.938, 7.596, 6.922], [1.471, 7.997, 8.567], [6.199, 8.6, 7.194], [1.042, 6.544, 6.043], [1.518, 5.007, 5.759], [0.704, 3.779, 6.478], [3.371, 8.826, 20.374], [4.965, 4.662, 20.869], [6.744, 5.923, 22.71], [10.244, 3.4, 22.52], [6.764, 3.116, 20.388], [8.494, 4.808, 23.002], [8.49, 8.687, 24.456], [7.032, 6.956, 19.159], [6.744, 3.399, 22.518], [6.577, 4.421, 18.806], [3.244, 5.923, 22.712], [1.867, 5.664, 16.603], [4.993, 4.809, 23.002], [1.492, -0.44, 22.988], [8.497, 6.248, 24.522], [2.304, 7.53, 19.297], [10.243, 0.68, 22.702], [4.082, 9.911, 16.353], [9.454, 4.796, 13.578], [3.898, 2.381, 16.298], [3.57, 4.592, 18.634], [4.991, 8.688, 24.46], [4.994, 6.247, 24.525], [1.462, 4.542, 20.856], [6.741, 8.651, 22.506], [4.992, 3.434, 24.471], [10.244, 5.926, 22.7], [4.991, 0.992, 24.517], [10.244, 8.654, 22.504], [6.744, 7.398, 24.092], [5.121, 5.829, 19.107], [5.104, 9.902, 20.808], [3.244, 8.649, 22.506], [8.448, 5.367, 18.73], [10.284, 3.119, 20.471], [2.525, 2.309, 18.57], [7.014, 9.7, 18.625], [1.492, 4.808, 23.001], [10.244, 7.396, 24.087], [1.494, 3.434, 24.473], [1.493, 0.992, 24.519], [0.588, 3.166, 16.437], [3.244, 7.397, 24.093], [3.242, 0.675, 22.7], [1.8, 5.736, 13.506], [7.996, 0.668, 14.656], [10.243, 2.142, 24.1], [6.743, 2.141, 24.098], [5.004, 2.225, 20.113], [9.232, 2.838, 17.145], [8.492, 3.434, 24.474], [8.249, 2.407, 15.431], [3.242, 3.399, 22.517], [6.517, 9.902, 15.331], [10.019, 4.15, 18.81], [4.992, -0.441, 22.986], [1.488, 6.247, 24.522], [6.743, 0.675, 22.704], [8.662, 0.39, 19.216], [3.152, 3.383, 20.306], [8.493, 0.992, 24.52], [1.424, 0.613, 19.283], [3.108, -0.426, 18.785], [4.86, 7.422, 20.306], [1.604, 9.768, 20.9], [1.492, 8.687, 24.459], [2.542, 3.725, 16.978], [8.493, -0.438, 22.987], [7.583, 1.969, 18.311], [6.713, 6.413, 15.336], [6.613, 8.624, 20.339], [3.243, 2.141, 24.096], [9.088, -0.068, 16.522], [2.732, 1.297, 14.666], [5.033, 1.034, 17.923], [2.402, 3.646, 14.752], [4.635, 7.993, 14.822], [4.861, 6.84, 17.22], [10.672, 4.612, 11.59], [8.389, 9.6, 20.827], [10.35, 8.203, 15.811], [8.476, 4.64, 20.793], [2.331, 8.08, 16.909], [1.47, 1.957, 20.784], [8.723, 4.775, 16.781], [10.628, 7.674, 20.29], [7.122, 4.719, 13.255], [9.477, 7.002, 18.367], [10.393, 9.742, 18.924], [0.21, 5.16, 15.297], [8.488, 1.916, 20.694], [7.948, 8.101, 16.802]]}, "run_times": ["melt and quench of 2 cells with the learned potential PET-MAD, 64 runs (164 atoms): 2,298 to 8,428 s each on 4 vCPUs (AMD EPYC, Intel Xeon).", "r²SCAN relaxation, 128 runs (164 atoms): 363 to 3,059 s each on 16 vCPUs (AMD EPYC, Intel Xeon).", "HSE06 single point, 4 runs (164 atoms): 1,008 to 1,417 s each on 16 vCPUs (AMD EPYC, Intel Xeon)."]}